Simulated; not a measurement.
{"material": "amorphous Zr₅₆Si₂₈Al₁₁Hf₅ oxide", "family": "amorphous high-κ oxides", "design": {"base": "Zr", "second": "Hf", "second_percent": 5, "third": "Si", "third_percent": 28, "fourth": "Al", "fourth_percent": 11, "nitrogen": 0}, "nominal_atomic_percent": {"Al": 3.74, "Hf": 1.7, "O": 66.04, "Si": 9.51, "Zr": 19.02}, "method": "One cell of this glass, which learned potentials quenched from the melt and DFT then relaxed. One cell's values scatter about the glass's. Springs kept the hot anions from pairing. So fast a quench leaves more disorder than a real glass has, and the composition may really crystallise or unmix. VASP then calculated the cells in r²SCAN+rVV10 at one k-point, without spin. A cell counts as relaxed if no force is over 0.15 eV/Å. A learned potential proposes how the ions follow a strain or a field, and directions in which it slides are pinned. That can leave one cell's modulus a fifth too high. The moduli are Voigt's averages, an upper bound. Neighbours are counted within 1.32 times the cation's usual distance to its three nearest anions, and their means are over the cations. The mean bond length averages each kind of bond's median. The formation energy is from the elements' crystals and molecules, whose runs had their own cutoff and k-meshes, with no correction. The electrons' responses are plain r²SCAN's. The spectrum is of independent electrons on a finer mesh, with the empty bands raised by HSE06's shift. Tauc's line is fitted where α is 30,000 to 200,000 per cm, and no gap is given where it ends well below the cells' lowest transitions. The index is at 633 nm, from ε∞ in a finite field, with that spectrum's dispersion.", "check_against_measurements": {"summary": "Against measurements on dense films and bulk glasses of oxides and oxynitrides, this method's mean error, and its root-mean-square error in a change, were: density 1% low and 5% (45 cases); Young's modulus 18% low and 21% (29 cases); index 1% high and 3% (34 cases); dielectric constant κ 3% low and 37% (76 cases); Tauc gap 13% low and 23% (31 cases, and 1 with no value). Over amorphous materials of all sorts, they were 1% high and 2% for 50 bond lengths, and 1% high and 13% for 53 coordination numbers. No formation energy or thermal conductivity was compared.", "properties": {"density": {"bar": "met", "least_change_taken_as_resolved": "12%"}, "Young's modulus": {"bar": "missed, with an error in a change of 21% (23% among films), against a bar of 11% and 64% for predicting no change", "least_change_taken_as_resolved": "26%"}, "refractive index": {"bar": "missed, with an error in a change of 4.1% among films, against a bar of 3.5% and 19% for predicting no change", "least_change_taken_as_resolved": "7%"}, "dielectric constant κ": {"bar": "missed, with an error in a change of 37% (45% among films), against a bar of 15% and 90% for predicting no change", "least_change_taken_as_resolved": "57%"}, "Tauc gap": {"bar": "missed, with an error in a change of 23%, against a bar of 9% and 39% for predicting no change", "least_change_taken_as_resolved": "26%"}, "mean bond length": {"bar": "missed, with an error in a change of 2.7% among films, against a bar of 2% and 22% for predicting no change", "least_change_taken_as_resolved": "4%"}, "mean coordination number": {"bar": "missed, with an error in a change of 13% (15% among films), against a bar of 10% and 69% for predicting no change", "least_change_taken_as_resolved": "17%"}}}, "known_limit": "In the comparison with measurements, five of nine films with much La or Zr had a calculated κ of 1.6 to 1.8 times the measured one, though two of LaLuO₃ had a third too little. So a rise in κ that comes from adding either may not be real.", "atoms_in_the_cell": {"Al": 4, "Hf": 2, "O": 66, "Si": 9, "Zr": 19}, "density_g_per_cm3": 4.661, "youngs_modulus_gpa": 111.609, "mean_coordination": 5.559, "mean_bond_length_angstrom": 1.998, "formation_energy_ev_per_atom": -3.394, "static_dielectric_constant": 14.677, "refractive_index": 1.96, "tauc_gap_ev": 5.228, "bulk_modulus_gpa": 98.496, "shear_modulus_gpa": 42.562, "electronic_dielectric_constant": 3.732, "hse06_gap_between_levels_at_gamma_ev": 4.767, "failures": [], "structure_from_the_learned_potential": {"cubic_cell_side_angstrom": 10.778, "positions_angstrom": {"Al": [[8.855, 5.221, 7.963], [7.04, 9.903, 3.289], [10.431, 3.937, 10.362], [0.795, 2.203, 7.913]], "Hf": [[6.605, 10.469, 6.835], [2.369, 8.774, 5.797]], "O": [[8.82, 1.187, 0.163], [5.716, 4.311, 0.236], [2.81, 5.383, 8.035], [8.604, 4.792, 6.203], [8.742, 6.017, 3.792], [6.791, 5.851, 2.165], [10.629, 1.444, 2.688], [9.424, 7.255, 5.999], [4.869, 0.266, 7.689], [2.284, 2.968, 7.126], [6.006, 6.884, 0.069], [6.615, 10.385, 4.927], [10.436, 3.083, 6.807], [4.92, 1.74, 3.168], [4.172, 7.596, 5.731], [7.716, 8.334, 2.904], [8.319, 9.348, 10.462], [5.477, 1.285, 10.344], [5.999, 10.395, 1.914], [0.224, 2.272, 0.26], [5.961, 9.734, 9.721], [4.844, 3.252, 8.298], [0.637, 5.053, 0.471], [2.709, 4.772, 5.137], [9.054, 4.117, 1.088], [8.375, 0.48, 7.258], [4.943, 7.215, 8.384], [6.97, 2.112, 1.48], [4.885, 8.876, 3.479], [9.759, 0.683, 5.19], [1.138, 0.733, 6.828], [8.696, 6.872, 10.48], [2.817, 9.313, 7.662], [3.038, 3.112, 0.357], [3.281, 10.442, 5.175], [4.452, 2.413, 5.821], [3.448, 0.811, 1.14], [1.514, 7.113, 6.912], [10.738, 9.683, 3.575], [8.471, 0.202, 2.91], [0.148, 10.272, 0.083], [0.209, 5.37, 4.97], [1.591, 7.746, 4.006], [8.551, 2.953, 4.029], [6.877, 2.49, 6.703], [10.48, 1.056, 8.817], [2.485, 1.514, 3.544], [6.361, 6.952, 4.6], [2.286, 9.641, 2.4], [0.344, 9.001, 6.131], [6.932, 8.582, 7.337], [5.579, 4.8, 6.296], [3.262, 5.685, 10.378], [7.375, 6.135, 8.312], [0.171, 7.962, 1.667], [2.735, 1.308, 8.923], [2.465, 6.459, 1.701], [4.453, 4.1, 2.456], [1.235, 7.274, 10.03], [0.9, 3.663, 8.999], [4.101, 6.363, 3.373], [8.919, 4.23, 9.405], [10.177, 8.606, 8.338], [10.441, 5.987, 7.819], [3.45, 8.853, 10.192], [1.847, 3.818, 2.805]], "Si": [[1.787, 6.115, 0.275], [1.022, 8.754, 2.793], [9.949, 0.273, 3.622], [10.307, 0.891, 10.418], [10.653, 7.57, 7.099], [4.815, 7.49, 4.236], [5.475, 3.282, 6.819], [7.442, 6.82, 3.283], [9.438, 5.829, 5.214]], "Zr": [[2.995, 7.541, 8.753], [3.11, 3.667, 9.171], [5.011, 2.488, 1.2], [8.734, 2.476, 5.898], [5.991, 6.669, 6.847], [7.026, 0.155, 0.293], [10.173, 8.351, 10.621], [4.032, 10.676, 9.737], [1.887, 5.702, 3.592], [8.773, 2.433, 2.125], [10.236, 10.486, 7.13], [4.66, 5.817, 1.303], [3.929, 10.672, 3.005], [1.327, 4.827, 6.846], [1.774, 2.101, 1.704], [3.19, 1.004, 6.836], [3.621, 3.116, 4.032], [6.982, 7.994, 9.519], [7.584, 5.211, 0.159]]}}, "structure_relaxed_by_dft": {"cubic_cell_side_angstrom": 10.77, "positions_angstrom": {"Al": [[8.852, 5.21, 7.949], [7.023, 9.902, 3.306], [10.427, 3.931, 10.352], [0.821, 2.193, 7.91]], "Hf": [[6.602, 10.468, 6.86], [2.352, 8.774, 5.768]], "O": [[8.809, 1.185, 0.157], [5.708, 4.302, 0.241], [2.809, 5.384, 8.027], [8.593, 4.781, 6.194], [8.73, 6.01, 3.78], [6.764, 5.861, 2.16], [10.62, 1.447, 2.685], [9.41, 7.242, 5.992], [4.863, 0.269, 7.705], [2.297, 2.963, 7.098], [5.99, 6.868, 0.056], [6.627, 10.384, 4.952], [10.44, 3.083, 6.812], [4.915, 1.741, 3.165], [4.151, 7.592, 5.737], [7.702, 8.335, 2.912], [8.316, 9.347, 10.442], [5.491, 1.297, 10.338], [5.983, 10.397, 1.929], [0.217, 2.271, 0.26], [5.942, 9.727, 9.737], [4.845, 3.246, 8.299], [0.634, 5.047, 0.474], [2.721, 4.781, 5.126], [9.048, 4.128, 1.073], [8.376, 0.465, 7.282], [4.942, 7.214, 8.377], [6.976, 2.114, 1.498], [4.893, 8.884, 3.509], [9.76, 0.696, 5.19], [1.143, 0.728, 6.815], [8.693, 6.866, 10.471], [2.797, 9.309, 7.636], [3.04, 3.115, 0.371], [3.27, 10.444, 5.158], [4.46, 2.404, 5.818], [3.45, 0.798, 1.113], [1.512, 7.102, 6.882], [10.726, 9.681, 3.561], [8.454, 0.209, 2.918], [0.15, 10.262, 0.095], [0.203, 5.356, 4.952], [1.577, 7.741, 3.997], [8.562, 2.972, 4.029], [6.878, 2.463, 6.709], [10.488, 1.055, 8.811], [2.486, 1.514, 3.526], [6.351, 6.943, 4.605], [2.284, 9.628, 2.383], [0.333, 8.991, 6.114], [6.937, 8.574, 7.348], [5.59, 4.789, 6.291], [3.258, 5.67, 10.372], [7.369, 6.111, 8.323], [0.166, 7.934, 1.66], [2.706, 1.316, 8.918], [2.464, 6.466, 1.697], [4.445, 4.107, 2.468], [1.235, 7.263, 10.012], [0.919, 3.651, 9.001], [4.088, 6.375, 3.37], [8.921, 4.214, 9.385], [10.181, 8.595, 8.332], [10.438, 5.974, 7.808], [3.438, 8.847, 10.183], [1.836, 3.82, 2.798]], "Si": [[1.784, 6.108, 0.272], [1.014, 8.744, 2.778], [9.937, 0.279, 3.621], [10.297, 0.888, 10.41], [10.65, 7.558, 7.086], [4.804, 7.487, 4.247], [5.48, 3.269, 6.819], [7.427, 6.817, 3.282], [9.427, 5.816, 5.201]], "Zr": [[2.989, 7.55, 8.735], [3.116, 3.679, 9.178], [5.026, 2.492, 1.203], [8.742, 2.478, 5.898], [5.993, 6.664, 6.845], [7.027, 0.153, 0.309], [10.168, 8.34, 10.598], [4.011, 10.693, 9.773], [1.877, 5.696, 3.58], [8.779, 2.453, 2.129], [10.234, 10.478, 7.13], [4.654, 5.828, 1.309], [3.923, 10.659, 3.002], [1.339, 4.815, 6.826], [1.772, 2.105, 1.693], [3.194, 0.995, 6.833], [3.621, 3.115, 4.034], [6.97, 7.998, 9.512], [7.574, 5.199, 0.125]]}}, "run_times": ["melt and quench on the learned potential PET-MAD-S 1.6 (with VASP's single points, to correct its pressure), 6 runs (98 to 103 atoms): 4,787 to 11,280 s each on 4 vCPUs (AMD EPYC).", "r²SCAN+rVV10 relaxation in VASP, 6 runs (98 to 103 atoms): 162 to 861 s each on 16 vCPUs (AMD EPYC, Intel Xeon).", "r²SCAN response to a field in VASP, 4 runs (100 to 103 atoms): 1,357 to 2,155 s each on 16 vCPUs (AMD EPYC, Intel Xeon).", "r²SCAN+rVV10 force constants in VASP, 4 runs (100 to 103 atoms): 536 to 729 s each on 16 vCPUs (AMD EPYC).", "r²SCAN+rVV10 elastic constants in VASP, 6 runs (98 to 103 atoms): 678 to 1,284 s each on 16 vCPUs (AMD EPYC, Intel Xeon).", "HSE06 levels in VASP, 4 runs (100 to 103 atoms): 208 to 253 s each on 16 vCPUs (AMD EPYC, Intel Xeon).", "r²SCAN optical spectrum in VASP, 4 runs (100 to 103 atoms): 611 to 1,001 s each on 16 vCPUs (AMD EPYC, Intel Xeon)."]}